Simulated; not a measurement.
{"material": "amorphous La₀.₆B₀.₄O₁.₅ on GaN", "family": "amorphous insulators on GaN and silicon carbide", "design": {"channel": "GaN", "host": "La", "guest": "B", "share": 0.4, "nitrogen": 0}, "what": "one periodic stack of amorphous La₀.₆B₀.₄O₁.₅ and GaN(0001), with two interfaces", "formula": "Ga120La25B17H18N120O72", "method": "Quenched from the melt with the learned potential PET-MAD, and partly relaxed in r²SCAN with the channel's inner planes held. The barriers use this stack's line-up, HSE06 edges for the channel, and dielectric-dependent PBE0 edges for the vibrating glass. The channel is two mirrored halves, whose backs are capped with hydrogen and face each other across a gap.", "check_against_measurements": {"summary": "Barriers for holes were compared with 18 photoemission values from three groups, mostly of simple oxides on GaN. A change of insulator within one group's values was 0.63 eV off, against 1.03 eV for predicting no change, but among the metal oxides alone it was hardly better than predicting no change. Barriers for electrons failed the same check (1.6 eV off, no better than no change), and oxynitrides, the interface's own dipole and the other properties are unchecked.", "properties": {"barrier for holes": {"bar": "missed, with an error in a change of 0.63 eV, where 0.5 was allowed and predicting no change gives 1.03", "least_change_taken_as_resolved": "0.65 eV"}}, "failed": {"barrier for electrons": "an error in a change of 1.63 eV, against a bar of 0.50 and 1.60 for predicting no change"}}, "known_limit": "Against 12 measured cases on GaN and SiC, ten of this method's conduction edges were within about 0.8 eV, as often high as low. MgO's was about 3 eV too low, and that of an oxide of Al and Ti 1.5 eV too high. So a change in the barrier for electrons between insulators was no better than predicting none.", "caveats": ["By our own rule, a cell is partly crystallised if its cations' strongest Bragg peak is over half a perfect crystal's. Glassy ones have 0.15 to 0.4 of it, and some lie between.", "The hybrid's gaps of these glasses can miss those of real films by about 2 eV either way. Silica's is 9.9 eV against a measured 8.9 (Afanas'ev and Stesmans, 2000), and MgO's barriers on GaN are 2.3 eV for holes and 0.1 for electrons, against a measured 1.2 and 2.8 (Supardan and colleagues, 2019)."], "against_photoemission": "This very pair wasn't compared. In the check's La₂O₃ on GaN, the barrier for holes is 0.97 eV below one group's measured value. This design may miss by another amount.", "quench_ps": 13.8, "partly_crystallised": false, "strongest_bragg_peak_of_the_cations": 0.192, "barriers_ev": {"electrons": 2.618, "holes": 0.631}, "r2scan_gap_at_one_k_point_ev": 2.194, "largest_force_left_ev_angstrom": 0.238, "structure_from_learned_potential": {"lattice_angstrom": [[9.567, 5.524, 0.0], [-9.567, 5.524, 0.0], [0.0, 0.0, 45.863]], "sites_fractional": [["Ga", 0.0047, 0.5019, 0.6114], ["Ga", 0.1726, 0.834, 0.6163], ["Ga", 0.0125, 0.0102, 0.613], ["Ga", 0.1773, 0.3443, 0.6106], ["Ga", 0.3369, 0.6665, 0.6124], ["Ga", 0.3344, 0.169, 0.6093], ["Ga", 0.4993, 0.5021, 0.6112], ["Ga", 0.6683, 0.837, 0.6036], ["Ga", 0.5033, 0.0073, 0.609], ["Ga", 0.6705, 0.3377, 0.6103], ["Ga", 0.8344, 0.673, 0.6141], ["Ga", 0.8339, 0.1721, 0.6102], ["N", 0.1723, 0.6701, 0.5985], ["N", 0.3333, 0.0004, 0.5978], ["N", 0.1708, 0.1746, 0.5964], ["N", 0.3399, 0.5066, 0.5955], ["N", 0.5013, 0.8379, 0.5975], ["N", 0.5035, 0.3375, 0.5978], ["N", 0.6675, 0.669, 0.5976], ["N", 0.8394, 0.0042, 0.5993], ["N", 0.6699, 0.1717, 0.5952], ["N", 0.8365, 0.5067, 0.5985], ["N", 0.0054, 0.8384, 0.6004], ["N", 0.0038, 0.3334, 0.5976], ["Ga", 0.1675, 0.6677, 0.5559], ["Ga", 0.3318, 0.9989, 0.5552], ["Ga", 0.1671, 0.1681, 0.5545], ["Ga", 0.3339, 0.5007, 0.5542], ["Ga", 0.4976, 0.833, 0.5541], ["Ga", 0.5005, 0.3338, 0.5549], ["Ga", 0.6669, 0.6645, 0.5544], ["Ga", 0.8367, 0.0027, 0.5545], ["Ga", 0.6671, 0.1676, 0.5538], ["Ga", 0.8341, 0.5011, 0.5556], ["Ga", 0.0015, 0.8338, 0.5567], ["Ga", 0.0013, 0.3341, 0.555], ["N", 0.0, 0.5, 0.5412], ["N", 0.1667, 0.8333, 0.5412], ["N", 0.0, 0.0, 0.5412], ["N", 0.1667, 0.3333, 0.5412], ["N", 0.3333, 0.6667, 0.5412], ["N", 0.3333, 0.1667, 0.5412], ["N", 0.5, 0.5, 0.5412], ["N", 0.6667, 0.8333, 0.5412], ["N", 0.5, 0.0, 0.5412], ["N", 0.6667, 0.3333, 0.5412], ["N", 0.8333, 0.6667, 0.5412], ["N", 0.8333, 0.1667, 0.5412], ["Ga", 0.0, 0.5, 0.4985], ["Ga", 0.1667, 0.8333, 0.4985], ["Ga", 0.0, 0.0, 0.4985], ["Ga", 0.1667, 0.3333, 0.4985], ["Ga", 0.3333, 0.6667, 0.4985], ["Ga", 0.3333, 0.1667, 0.4985], ["Ga", 0.5, 0.5, 0.4985], ["Ga", 0.6667, 0.8333, 0.4985], ["Ga", 0.5, 0.0, 0.4985], ["Ga", 0.6667, 0.3333, 0.4985], ["Ga", 0.8333, 0.6667, 0.4985], ["Ga", 0.8333, 0.1667, 0.4985], ["N", 0.1667, 0.6667, 0.4846], ["N", 0.3333, 1.0, 0.4846], ["N", 0.1667, 0.1667, 0.4846], ["N", 0.3333, 0.5, 0.4846], ["N", 0.5, 0.8333, 0.4846], ["N", 0.5, 0.3333, 0.4846], ["N", 0.6667, 0.6667, 0.4846], ["N", 0.8333, 1.0, 0.4846], ["N", 0.6667, 0.1667, 0.4846], ["N", 0.8333, 0.5, 0.4846], ["N", 0.0, 0.8333, 0.4846], ["N", 1.0, 0.3333, 0.4846], ["Ga", 0.1667, 0.6667, 0.4419], ["Ga", 0.3333, 1.0, 0.4419], ["Ga", 0.1667, 0.1667, 0.4419], ["Ga", 0.3333, 0.5, 0.4419], ["Ga", 0.5, 0.8333, 0.4419], ["Ga", 0.5, 0.3333, 0.4419], ["Ga", 0.6667, 0.6667, 0.4419], ["Ga", 0.8333, 1.0, 0.4419], ["Ga", 0.6667, 0.1667, 0.4419], ["Ga", 0.8333, 0.5, 0.4419], ["Ga", 0.0, 0.8333, 0.4419], ["Ga", 1.0, 0.3333, 0.4419], ["N", 0.0, 0.5, 0.4279], ["N", 0.1667, 0.8333, 0.4279], ["N", 0.0, 0.0, 0.4279], ["N", 0.1667, 0.3333, 0.4279], ["N", 0.3333, 0.6667, 0.4279], ["N", 0.3333, 0.1667, 0.4279], ["N", 0.5, 0.5, 0.4279], ["N", 0.6667, 0.8333, 0.4279], ["N", 0.5, 0.0, 0.4279], ["N", 0.6667, 0.3333, 0.4279], ["N", 0.8333, 0.6667, 0.4279], ["N", 0.8333, 0.1667, 0.4279], ["Ga", 0.0, 0.5, 0.3853], ["Ga", 0.1667, 0.8333, 0.3853], ["Ga", 0.0, 0.0, 0.3853], ["Ga", 0.1667, 0.3333, 0.3853], ["Ga", 0.3333, 0.6667, 0.3853], ["Ga", 0.3333, 0.1667, 0.3853], ["Ga", 0.5, 0.5, 0.3853], ["Ga", 0.6667, 0.8333, 0.3853], ["Ga", 0.5, 0.0, 0.3853], ["Ga", 0.6667, 0.3333, 0.3853], ["Ga", 0.8333, 0.6667, 0.3853], ["Ga", 0.8333, 0.1667, 0.3853], ["N", 0.1667, 0.6667, 0.3713], ["N", 0.3333, 1.0, 0.3713], ["N", 0.1667, 0.1667, 0.3713], ["N", 0.3333, 0.5, 0.3713], ["N", 0.5, 0.8333, 0.3713], ["N", 0.5, 0.3333, 0.3713], ["N", 0.6667, 0.6667, 0.3713], ["N", 0.8333, 1.0, 0.3713], ["N", 0.6667, 0.1667, 0.3713], ["N", 0.8333, 0.5, 0.3713], ["N", 0.0, 0.8333, 0.3713], ["N", 1.0, 0.3333, 0.3713], ["H", 0.3333, 1.0, 0.3491], ["H", 0.1667, 0.1667, 0.3491], ["H", 0.3333, 0.5, 0.3491], ["H", 0.5, 0.8333, 0.3491], ["H", 0.6667, 0.6667, 0.3491], ["H", 0.6667, 0.1667, 0.3491], ["H", 0.8333, 0.5, 0.3491], ["H", 0.0, 0.8333, 0.3491], ["H", 1.0, 0.3333, 0.3491], ["Ga", 0.0046, 0.4976, 0.9975], ["Ga", 0.1691, 0.828, 0.9995], ["Ga", 0.0026, 0.991, 0.9976], ["Ga", 0.1551, 0.3219, 0.9977], ["Ga", 0.3338, 0.6629, 0.9982], ["Ga", 0.3313, 0.1623, 0.0101], ["Ga", 0.4846, 0.4867, 0.999], ["Ga", 0.6692, 0.8363, 0.9981], ["Ga", 0.4986, 0.9967, 0.0039], ["Ga", 0.6611, 0.3275, 0.0048], ["Ga", 0.8328, 0.6596, 0.9973], ["Ga", 0.8242, 0.1689, 0.0016], ["N", 0.1683, 0.6627, 0.0136], ["N", 0.3307, 0.9953, 0.0159], ["N", 0.1625, 0.1604, 0.0138], ["N", 0.3222, 0.4907, 0.0132], ["N", 0.5002, 0.8291, 0.0138], ["N", 0.4961, 0.3318, 0.0163], ["N", 0.6612, 0.6597, 0.0108], ["N", 0.8382, 0.0031, 0.0123], ["N", 0.6615, 0.1625, 0.0178], ["N", 0.8335, 0.4956, 0.0131], ["N", 0.9983, 0.8252, 0.013], ["N", 0.9957, 0.3294, 0.0138], ["Ga", 0.167, 0.6655, 0.056], ["Ga", 0.3326, 0.997, 0.0585], ["Ga", 0.163, 0.1663, 0.0573], ["Ga", 0.3314, 0.499, 0.0558], ["Ga", 0.5001, 0.8312, 0.0565], ["Ga", 0.5013, 0.3357, 0.0587], ["Ga", 0.6665, 0.6659, 0.0551], ["Ga", 0.834, 0.0003, 0.0558], ["Ga", 0.6669, 0.1661, 0.0588], ["Ga", 0.8356, 0.5012, 0.0561], ["Ga", 0.9997, 0.8321, 0.0559], ["Ga", 0.9998, 0.3338, 0.0562], ["N", 0.0, 0.5, 0.0706], ["N", 0.1667, 0.8333, 0.0706], ["N", 0.0, 0.0, 0.0706], ["N", 0.1667, 0.3333, 0.0706], ["N", 0.3333, 0.6667, 0.0706], ["N", 0.3333, 0.1667, 0.0706], ["N", 0.5, 0.5, 0.0706], ["N", 0.6667, 0.8333, 0.0706], ["N", 0.5, 0.0, 0.0706], ["N", 0.6667, 0.3333, 0.0706], ["N", 0.8333, 0.6667, 0.0706], ["N", 0.8333, 0.1667, 0.0706], ["Ga", 0.0, 0.5, 0.1133], ["Ga", 0.1667, 0.8333, 0.1133], ["Ga", 0.0, 0.0, 0.1133], ["Ga", 0.1667, 0.3333, 0.1133], ["Ga", 0.3333, 0.6667, 0.1133], ["Ga", 0.3333, 0.1667, 0.1133], ["Ga", 0.5, 0.5, 0.1133], ["Ga", 0.6667, 0.8333, 0.1133], ["Ga", 0.5, 0.0, 0.1133], ["Ga", 0.6667, 0.3333, 0.1133], ["Ga", 0.8333, 0.6667, 0.1133], ["Ga", 0.8333, 0.1667, 0.1133], ["N", 0.1667, 0.6667, 0.1272], ["N", 0.3333, 1.0, 0.1272], ["N", 0.1667, 0.1667, 0.1272], ["N", 0.3333, 0.5, 0.1272], ["N", 0.5, 0.8333, 0.1272], ["N", 0.5, 0.3333, 0.1272], ["N", 0.6667, 0.6667, 0.1272], ["N", 0.8333, 1.0, 0.1272], ["N", 0.6667, 0.1667, 0.1272], ["N", 0.8333, 0.5, 0.1272], ["N", 0.0, 0.8333, 0.1272], ["N", 1.0, 0.3333, 0.1272], ["Ga", 0.1667, 0.6667, 0.1699], ["Ga", 0.3333, 1.0, 0.1699], ["Ga", 0.1667, 0.1667, 0.1699], ["Ga", 0.3333, 0.5, 0.1699], ["Ga", 0.5, 0.8333, 0.1699], ["Ga", 0.5, 0.3333, 0.1699], ["Ga", 0.6667, 0.6667, 0.1699], ["Ga", 0.8333, 1.0, 0.1699], ["Ga", 0.6667, 0.1667, 0.1699], ["Ga", 0.8333, 0.5, 0.1699], ["Ga", 0.0, 0.8333, 0.1699], ["Ga", 1.0, 0.3333, 0.1699], ["N", 0.0, 0.5, 0.1838], ["N", 0.1667, 0.8333, 0.1838], ["N", 0.0, 0.0, 0.1838], ["N", 0.1667, 0.3333, 0.1838], ["N", 0.3333, 0.6667, 0.1838], ["N", 0.3333, 0.1667, 0.1838], ["N", 0.5, 0.5, 0.1838], ["N", 0.6667, 0.8333, 0.1838], ["N", 0.5, 0.0, 0.1838], ["N", 0.6667, 0.3333, 0.1838], ["N", 0.8333, 0.6667, 0.1838], ["N", 0.8333, 0.1667, 0.1838], ["Ga", 0.0, 0.5, 0.2265], ["Ga", 0.1667, 0.8333, 0.2265], ["Ga", 0.0, 0.0, 0.2265], ["Ga", 0.1667, 0.3333, 0.2265], ["Ga", 0.3333, 0.6667, 0.2265], ["Ga", 0.3333, 0.1667, 0.2265], ["Ga", 0.5, 0.5, 0.2265], ["Ga", 0.6667, 0.8333, 0.2265], ["Ga", 0.5, 0.0, 0.2265], ["Ga", 0.6667, 0.3333, 0.2265], ["Ga", 0.8333, 0.6667, 0.2265], ["Ga", 0.8333, 0.1667, 0.2265], ["N", 0.1667, 0.6667, 0.2405], ["N", 0.3333, 1.0, 0.2405], ["N", 0.1667, 0.1667, 0.2405], ["N", 0.3333, 0.5, 0.2405], ["N", 0.5, 0.8333, 0.2405], ["N", 0.5, 0.3333, 0.2405], ["N", 0.6667, 0.6667, 0.2405], ["N", 0.8333, 1.0, 0.2405], ["N", 0.6667, 0.1667, 0.2405], ["N", 0.8333, 0.5, 0.2405], ["N", 0.0, 0.8333, 0.2405], ["N", 1.0, 0.3333, 0.2405], ["H", 0.3333, 1.0, 0.2627], ["H", 0.1667, 0.1667, 0.2627], ["H", 0.3333, 0.5, 0.2627], ["H", 0.5, 0.8333, 0.2627], ["H", 0.6667, 0.6667, 0.2627], ["H", 0.6667, 0.1667, 0.2627], ["H", 0.8333, 0.5, 0.2627], ["H", 0.0, 0.8333, 0.2627], ["H", 1.0, 0.3333, 0.2627], ["O", 0.1681, 0.735, 0.8335], ["La", 0.6447, 0.8645, 0.8674], ["B", 0.6635, 0.1696, 0.652], ["O", 0.6602, 0.9988, 0.9091], ["La", 0.7725, 0.9553, 0.781], ["O", 0.8915, 0.5062, 0.8094], ["O", 0.5148, 0.0306, 0.9644], ["O", 0.1044, 0.4801, 0.8806], ["O", 0.9887, 0.165, 0.7902], ["O", 0.8485, 0.3623, 0.7016], ["O", 0.2343, 0.57, 0.7921], ["O", 0.3601, 0.5162, 0.6928], ["O", 0.5438, 0.1915, 0.7765], ["O", 0.9437, 0.561, 0.8889], ["O", 0.3823, 0.6543, 0.6507], ["O", 0.0561, 0.0708, 0.6519], ["La", 0.2335, 0.4713, 0.9283], ["O", 0.7501, 0.9618, 0.8262], ["La", 0.407, 0.2314, 0.9295], ["O", 0.4697, 0.6149, 0.9002], ["La", 0.3896, 0.2698, 0.7949], ["O", 0.4921, 0.1313, 0.7055], ["O", 0.2006, 0.1271, 0.7636], ["La", 0.6261, 0.6444, 0.9362], ["B", 0.0866, 0.7765, 0.7404], ["La", 0.2676, 0.5744, 0.838], ["O", 0.1131, 0.2791, 0.9586], ["B", 0.1885, 0.1389, 0.6634], ["B", 0.8636, 0.4043, 0.7897], ["O", 0.1749, 0.6851, 0.9086], ["O", 0.4741, 0.4938, 0.6516], ["B", 0.6112, 0.6748, 0.8109], ["O", 0.0237, 0.8923, 0.867], ["O", 0.5741, 0.994, 0.7688], ["La", 0.8163, 0.4331, 0.9328], ["O", 0.9707, 0.752, 0.7233], ["B", 0.9685, 0.2505, 0.8069], ["O", 0.016, 0.4936, 0.9577], ["La", 0.9217, 0.583, 0.682], ["O", 0.1951, 0.827, 0.6554], ["B", 0.7803, 0.9954, 0.7068], ["O", 0.6487, 0.3777, 0.8444], ["O", 0.2843, 0.2979, 0.8967], ["La", 0.8524, 0.3514, 0.854], ["La", 0.0108, 0.3178, 0.6826], ["O", 0.2962, 0.9936, 0.9069], ["La", 0.477, 0.3095, 0.6885], ["O", 0.5431, 0.0392, 0.649], ["La", 0.7824, 0.5881, 0.7555], ["O", 0.7921, 0.1761, 0.65], ["O", 0.0626, 0.7181, 0.7674], ["La", 0.139, 0.1739, 0.855], ["O", 0.4144, 0.198, 0.8472], ["O", 0.4204, 0.8158, 0.8684], ["O", 0.5167, 0.4866, 0.7645], ["O", 0.736, 0.6867, 0.8034], ["B", 0.295, 0.5864, 0.7069], ["O", 0.2164, 0.8614, 0.7293], ["O", 0.5993, 0.425, 0.9109], ["O", 0.8353, 0.6422, 0.9565], ["La", 0.4984, 0.4572, 0.8687], ["B", 0.698, 0.1357, 0.908], ["O", 0.8121, 0.7916, 0.8966], ["B", 0.5078, 0.0564, 0.7837], ["O", 0.5995, 0.1467, 0.8567], ["O", 0.5334, 0.6911, 0.7875], ["O", 0.802, 0.6675, 0.6532], ["O", 0.6505, 0.289, 0.6506], ["B", 0.9226, 0.9017, 0.8827], ["O", 0.3847, 0.7121, 0.7197], ["La", 0.0471, 0.0068, 0.7226], ["O", 0.3974, 0.9724, 0.8012], ["B", 0.1095, 0.0351, 0.7843], ["O", 0.4451, 0.4386, 0.9599], ["O", 0.3619, 0.6657, 0.9584], ["O", 0.2121, 0.8457, 0.961], ["O", 0.31, 0.1642, 0.6493], ["La", 0.0612, 0.8225, 0.9269], ["B", 0.6295, 0.1611, 0.9559], ["La", 0.3143, 0.7609, 0.7692], ["O", 0.6494, 0.9719, 0.7031], ["O", 0.6808, 0.5169, 0.7071], ["B", 0.5562, 0.2387, 0.8495], ["O", 0.7705, 0.1816, 0.9619], ["B", 0.3513, 0.5131, 0.6601], ["O", 0.8261, 0.4075, 0.7618], ["La", 0.6321, 0.6875, 0.6894], ["O", 0.553, 0.6543, 0.8375], ["O", 0.8265, 0.906, 0.6975], ["La", 0.332, 0.948, 0.8544], ["La", 0.3807, 0.8948, 0.6885], ["O", 0.6121, 0.1745, 0.923], ["O", 0.155, 0.0405, 0.8125], ["O", 0.0195, 0.9774, 0.9576], ["La", 0.695, 0.1927, 0.733], ["O", 0.6495, 0.7132, 0.7431], ["O", 0.8283, 0.2391, 0.9004], ["La", 0.9925, 0.7559, 0.819], ["O", 0.3168, 0.3725, 0.8317], ["O", 0.8819, 0.1123, 0.7225], ["B", 0.5562, 0.6245, 0.7632], ["O", 0.6179, 0.2821, 0.9658], ["La", 0.4008, 0.8576, 0.927], ["B", 0.0769, 0.5799, 0.892], ["O", 0.9358, 0.0333, 0.8863], ["O", 0.2082, 0.182, 0.6921], ["O", 0.1562, 0.5329, 0.7056], ["O", 0.028, 0.302, 0.8338], ["O", 0.6982, 0.8621, 0.9585], ["O", 0.9988, 0.4815, 0.6503], ["La", 0.8917, 0.07, 0.937], ["O", 0.8593, 0.2798, 0.7991], ["O", 0.2185, 0.3963, 0.6497], ["O", 0.9832, 0.9237, 0.7746]]}, "structure_after_r2scan": {"lattice_angstrom": [[9.567, 5.524, 0.0], [-9.567, 5.524, 0.0], [0.0, 0.0, 45.863]], "sites_fractional": [["Ga", 0.0041, 0.503, 0.613], ["Ga", 0.1734, 0.8357, 0.6156], ["Ga", 0.0113, 0.0085, 0.6132], ["Ga", 0.1743, 0.3432, 0.6101], ["Ga", 0.3352, 0.6662, 0.6128], ["Ga", 0.3337, 0.1693, 0.6095], ["Ga", 0.4979, 0.5024, 0.6115], ["Ga", 0.6681, 0.8365, 0.6047], ["Ga", 0.5032, 0.009, 0.6097], ["Ga", 0.6701, 0.3393, 0.6105], ["Ga", 0.8327, 0.6735, 0.6134], ["Ga", 0.8333, 0.1724, 0.6109], ["N", 0.1711, 0.6695, 0.5986], ["N", 0.3346, 0.0028, 0.5974], ["N", 0.1693, 0.1737, 0.5964], ["N", 0.3384, 0.5066, 0.5954], ["N", 0.501, 0.8388, 0.5981], ["N", 0.5029, 0.3381, 0.5979], ["N", 0.6649, 0.6685, 0.597], ["N", 0.8388, 0.0045, 0.5994], ["N", 0.6701, 0.173, 0.5954], ["N", 0.8366, 0.5069, 0.5984], ["N", 0.0051, 0.8385, 0.5998], ["N", 0.0018, 0.3346, 0.5978], ["Ga", 0.1671, 0.6673, 0.5562], ["Ga", 0.3322, 0.9994, 0.5552], ["Ga", 0.1669, 0.1679, 0.5547], ["Ga", 0.334, 0.5009, 0.5543], ["Ga", 0.4976, 0.8332, 0.5547], ["Ga", 0.5005, 0.334, 0.5552], ["Ga", 0.6664, 0.6647, 0.5544], ["Ga", 0.8365, 0.0027, 0.555], ["Ga", 0.6671, 0.1678, 0.5541], ["Ga", 0.8344, 0.5012, 0.5558], ["Ga", 0.0016, 0.8339, 0.5566], ["Ga", 0.0008, 0.3344, 0.5553], ["N", 0.0, 0.5, 0.5412], ["N", 0.1667, 0.8333, 0.5412], ["N", 0.0, 0.0, 0.5412], ["N", 0.1667, 0.3333, 0.5412], ["N", 0.3333, 0.6667, 0.5412], ["N", 0.3333, 0.1667, 0.5412], ["N", 0.5, 0.5, 0.5412], ["N", 0.6667, 0.8333, 0.5412], ["N", 0.5, 0.0, 0.5412], ["N", 0.6667, 0.3333, 0.5412], ["N", 0.8333, 0.6667, 0.5412], ["N", 0.8333, 0.1667, 0.5412], ["Ga", 0.0, 0.5, 0.4985], ["Ga", 0.1667, 0.8333, 0.4985], ["Ga", 0.0, 0.0, 0.4985], ["Ga", 0.1667, 0.3333, 0.4985], ["Ga", 0.3333, 0.6667, 0.4985], ["Ga", 0.3333, 0.1667, 0.4985], ["Ga", 0.5, 0.5, 0.4985], ["Ga", 0.6667, 0.8333, 0.4985], ["Ga", 0.5, 0.0, 0.4985], ["Ga", 0.6667, 0.3333, 0.4985], ["Ga", 0.8333, 0.6667, 0.4985], ["Ga", 0.8333, 0.1667, 0.4985], ["N", 0.1667, 0.6667, 0.4846], ["N", 0.3333, 1.0, 0.4846], ["N", 0.1667, 0.1667, 0.4846], ["N", 0.3333, 0.5, 0.4846], ["N", 0.5, 0.8333, 0.4846], ["N", 0.5, 0.3333, 0.4846], ["N", 0.6667, 0.6667, 0.4846], ["N", 0.8333, 1.0, 0.4846], ["N", 0.6667, 0.1667, 0.4846], ["N", 0.8333, 0.5, 0.4846], ["N", 0.0, 0.8333, 0.4846], ["N", 1.0, 0.3333, 0.4846], ["Ga", 0.1667, 0.6667, 0.4419], ["Ga", 0.3333, 1.0, 0.4419], ["Ga", 0.1667, 0.1667, 0.4419], ["Ga", 0.3333, 0.5, 0.4419], ["Ga", 0.5, 0.8333, 0.4419], ["Ga", 0.5, 0.3333, 0.4419], ["Ga", 0.6667, 0.6667, 0.4419], ["Ga", 0.8333, 1.0, 0.4419], ["Ga", 0.6667, 0.1667, 0.4419], ["Ga", 0.8333, 0.5, 0.4419], ["Ga", 0.0, 0.8333, 0.4419], ["Ga", 1.0, 0.3333, 0.4419], ["N", 0.0, 0.5, 0.4279], ["N", 0.1667, 0.8333, 0.4279], ["N", 0.0, 0.0, 0.4279], ["N", 0.1667, 0.3333, 0.4279], ["N", 0.3333, 0.6667, 0.4279], ["N", 0.3333, 0.1667, 0.4279], ["N", 0.5, 0.5, 0.4279], ["N", 0.6667, 0.8333, 0.4279], ["N", 0.5, 0.0, 0.4279], ["N", 0.6667, 0.3333, 0.4279], ["N", 0.8333, 0.6667, 0.4279], ["N", 0.8333, 0.1667, 0.4279], ["Ga", 0.0, 0.5, 0.3853], ["Ga", 0.1667, 0.8333, 0.3853], ["Ga", 0.0, 0.0, 0.3853], ["Ga", 0.1667, 0.3333, 0.3853], ["Ga", 0.3333, 0.6667, 0.3853], ["Ga", 0.3333, 0.1667, 0.3853], ["Ga", 0.5, 0.5, 0.3853], ["Ga", 0.6667, 0.8333, 0.3853], ["Ga", 0.5, 0.0, 0.3853], ["Ga", 0.6667, 0.3333, 0.3853], ["Ga", 0.8333, 0.6667, 0.3853], ["Ga", 0.8333, 0.1667, 0.3853], ["N", 0.1667, 0.6667, 0.3713], ["N", 0.3333, 1.0, 0.3713], ["N", 0.1667, 0.1667, 0.3713], ["N", 0.3333, 0.5, 0.3713], ["N", 0.5, 0.8333, 0.3713], ["N", 0.5, 0.3333, 0.3713], ["N", 0.6667, 0.6667, 0.3713], ["N", 0.8333, 1.0, 0.3713], ["N", 0.6667, 0.1667, 0.3713], ["N", 0.8333, 0.5, 0.3713], ["N", 0.0, 0.8333, 0.3713], ["N", 1.0, 0.3333, 0.3713], ["H", 0.3333, 1.0, 0.3491], ["H", 0.1667, 0.1667, 0.3491], ["H", 0.3333, 0.5, 0.3491], ["H", 0.5, 0.8333, 0.3491], ["H", 0.6667, 0.6667, 0.3491], ["H", 0.6667, 0.1667, 0.3491], ["H", 0.8333, 0.5, 0.3491], ["H", 0.0, 0.8333, 0.3491], ["H", 1.0, 0.3333, 0.3491], ["Ga", 0.0043, 0.4979, 0.9978], ["Ga", 0.169, 0.8279, 0.9993], ["Ga", 0.0031, 0.9907, 0.9979], ["Ga", 0.1547, 0.3223, 0.9979], ["Ga", 0.3336, 0.6624, 0.998], ["Ga", 0.332, 0.1634, 0.0095], ["Ga", 0.486, 0.4884, 0.9992], ["Ga", 0.6686, 0.8357, 0.9979], ["Ga", 0.4988, 0.9964, 0.004], ["Ga", 0.661, 0.3266, 0.0046], ["Ga", 0.8327, 0.6597, 0.9973], ["Ga", 0.8251, 0.1694, 0.0012], ["N", 0.1686, 0.663, 0.0138], ["N", 0.331, 0.996, 0.0158], ["N", 0.163, 0.1607, 0.0141], ["N", 0.3225, 0.4908, 0.0134], ["N", 0.5002, 0.8287, 0.014], ["N", 0.497, 0.3324, 0.0164], ["N", 0.6622, 0.6607, 0.0113], ["N", 0.8382, 0.0032, 0.0123], ["N", 0.6623, 0.1622, 0.0178], ["N", 0.8329, 0.4953, 0.0133], ["N", 0.9986, 0.8248, 0.0133], ["N", 0.9953, 0.3297, 0.0142], ["Ga", 0.1671, 0.6655, 0.0558], ["Ga", 0.3326, 0.9972, 0.0582], ["Ga", 0.1632, 0.1664, 0.0571], ["Ga", 0.3313, 0.499, 0.0557], ["Ga", 0.5, 0.8311, 0.0563], ["Ga", 0.5013, 0.3357, 0.0585], ["Ga", 0.6665, 0.6661, 0.0549], ["Ga", 0.834, 0.0005, 0.0554], ["Ga", 0.6671, 0.1661, 0.0586], ["Ga", 0.8354, 0.5012, 0.056], ["Ga", 0.9995, 0.8318, 0.0557], ["Ga", 0.9996, 0.3337, 0.0561], ["N", 0.0, 0.5, 0.0706], ["N", 0.1667, 0.8333, 0.0706], ["N", 0.0, 0.0, 0.0706], ["N", 0.1667, 0.3333, 0.0706], ["N", 0.3333, 0.6667, 0.0706], ["N", 0.3333, 0.1667, 0.0706], ["N", 0.5, 0.5, 0.0706], ["N", 0.6667, 0.8333, 0.0706], ["N", 0.5, 0.0, 0.0706], ["N", 0.6667, 0.3333, 0.0706], ["N", 0.8333, 0.6667, 0.0706], ["N", 0.8333, 0.1667, 0.0706], ["Ga", 0.0, 0.5, 0.1133], ["Ga", 0.1667, 0.8333, 0.1133], ["Ga", 0.0, 0.0, 0.1133], ["Ga", 0.1667, 0.3333, 0.1133], ["Ga", 0.3333, 0.6667, 0.1133], ["Ga", 0.3333, 0.1667, 0.1133], ["Ga", 0.5, 0.5, 0.1133], ["Ga", 0.6667, 0.8333, 0.1133], ["Ga", 0.5, 0.0, 0.1133], ["Ga", 0.6667, 0.3333, 0.1133], ["Ga", 0.8333, 0.6667, 0.1133], ["Ga", 0.8333, 0.1667, 0.1133], ["N", 0.1667, 0.6667, 0.1272], ["N", 0.3333, 1.0, 0.1272], ["N", 0.1667, 0.1667, 0.1272], ["N", 0.3333, 0.5, 0.1272], ["N", 0.5, 0.8333, 0.1272], ["N", 0.5, 0.3333, 0.1272], ["N", 0.6667, 0.6667, 0.1272], ["N", 0.8333, 1.0, 0.1272], ["N", 0.6667, 0.1667, 0.1272], ["N", 0.8333, 0.5, 0.1272], ["N", 0.0, 0.8333, 0.1272], ["N", 1.0, 0.3333, 0.1272], ["Ga", 0.1667, 0.6667, 0.1699], ["Ga", 0.3333, 1.0, 0.1699], ["Ga", 0.1667, 0.1667, 0.1699], ["Ga", 0.3333, 0.5, 0.1699], ["Ga", 0.5, 0.8333, 0.1699], ["Ga", 0.5, 0.3333, 0.1699], ["Ga", 0.6667, 0.6667, 0.1699], ["Ga", 0.8333, 1.0, 0.1699], ["Ga", 0.6667, 0.1667, 0.1699], ["Ga", 0.8333, 0.5, 0.1699], ["Ga", 0.0, 0.8333, 0.1699], ["Ga", 1.0, 0.3333, 0.1699], ["N", 0.0, 0.5, 0.1838], ["N", 0.1667, 0.8333, 0.1838], ["N", 0.0, 0.0, 0.1838], ["N", 0.1667, 0.3333, 0.1838], ["N", 0.3333, 0.6667, 0.1838], ["N", 0.3333, 0.1667, 0.1838], ["N", 0.5, 0.5, 0.1838], ["N", 0.6667, 0.8333, 0.1838], ["N", 0.5, 0.0, 0.1838], ["N", 0.6667, 0.3333, 0.1838], ["N", 0.8333, 0.6667, 0.1838], ["N", 0.8333, 0.1667, 0.1838], ["Ga", 0.0, 0.5, 0.2265], ["Ga", 0.1667, 0.8333, 0.2265], ["Ga", 0.0, 0.0, 0.2265], ["Ga", 0.1667, 0.3333, 0.2265], ["Ga", 0.3333, 0.6667, 0.2265], ["Ga", 0.3333, 0.1667, 0.2265], ["Ga", 0.5, 0.5, 0.2265], ["Ga", 0.6667, 0.8333, 0.2265], ["Ga", 0.5, 0.0, 0.2265], ["Ga", 0.6667, 0.3333, 0.2265], ["Ga", 0.8333, 0.6667, 0.2265], ["Ga", 0.8333, 0.1667, 0.2265], ["N", 0.1667, 0.6667, 0.2405], ["N", 0.3333, 1.0, 0.2405], ["N", 0.1667, 0.1667, 0.2405], ["N", 0.3333, 0.5, 0.2405], ["N", 0.5, 0.8333, 0.2405], ["N", 0.5, 0.3333, 0.2405], ["N", 0.6667, 0.6667, 0.2405], ["N", 0.8333, 1.0, 0.2405], ["N", 0.6667, 0.1667, 0.2405], ["N", 0.8333, 0.5, 0.2405], ["N", 0.0, 0.8333, 0.2405], ["N", 1.0, 0.3333, 0.2405], ["H", 0.3333, 1.0, 0.2627], ["H", 0.1667, 0.1667, 0.2627], ["H", 0.3333, 0.5, 0.2627], ["H", 0.5, 0.8333, 0.2627], ["H", 0.6667, 0.6667, 0.2627], ["H", 0.6667, 0.1667, 0.2627], ["H", 0.8333, 0.5, 0.2627], ["H", 0.0, 0.8333, 0.2627], ["H", 1.0, 0.3333, 0.2627], ["O", 0.1485, 0.7285, 0.8391], ["La", 0.6412, 0.8524, 0.8679], ["B", 0.6675, 0.1787, 0.6524], ["O", 0.6654, 0.0002, 0.9074], ["La", 0.7636, 0.9576, 0.7836], ["O", 0.8799, 0.5094, 0.8071], ["O", 0.5168, 0.0256, 0.9646], ["O", 0.0983, 0.4796, 0.8807], ["O", 0.9823, 0.1771, 0.7908], ["O", 0.8387, 0.3603, 0.7034], ["O", 0.2153, 0.5719, 0.7918], ["O", 0.3394, 0.5, 0.6922], ["O", 0.5057, 0.1681, 0.7783], ["O", 0.9453, 0.569, 0.8915], ["O", 0.374, 0.6493, 0.6513], ["O", 0.0546, 0.0624, 0.6522], ["La", 0.2329, 0.4658, 0.9277], ["O", 0.7978, 0.9766, 0.8307], ["La", 0.4066, 0.2305, 0.9298], ["O", 0.4778, 0.6261, 0.899], ["La", 0.3661, 0.2699, 0.7918], ["O", 0.4866, 0.1425, 0.7065], ["O", 0.1808, 0.1216, 0.7578], ["La", 0.6289, 0.6406, 0.9351], ["B", 0.0817, 0.7785, 0.7377], ["La", 0.2566, 0.5789, 0.8376], ["O", 0.1085, 0.279, 0.9594], ["B", 0.1882, 0.1419, 0.6629], ["B", 0.8359, 0.4136, 0.7858], ["O", 0.1801, 0.6857, 0.9088], ["O", 0.464, 0.4902, 0.6514], ["B", 0.5985, 0.6744, 0.8105], ["O", 0.0138, 0.8944, 0.864], ["O", 0.5691, 0.9933, 0.7707], ["La", 0.8138, 0.4284, 0.9335], ["O", 0.9694, 0.7546, 0.7192], ["B", 0.9551, 0.2756, 0.8008], ["O", 0.0123, 0.4935, 0.9584], ["La", 0.8841, 0.5686, 0.6817], ["O", 0.2082, 0.8428, 0.6539], ["B", 0.7636, 0.0005, 0.7045], ["O", 0.6355, 0.389, 0.8414], ["O", 0.2926, 0.3113, 0.9021], ["La", 0.8408, 0.3752, 0.8547], ["La", 0.0089, 0.328, 0.6855], ["O", 0.3006, 0.9917, 0.9067], ["La", 0.4681, 0.3188, 0.6897], ["O", 0.5448, 0.0508, 0.6491], ["La", 0.7805, 0.6237, 0.7547], ["O", 0.7945, 0.1817, 0.6505], ["O", 0.0522, 0.725, 0.7652], ["La", 0.0614, 0.1527, 0.8419], ["O", 0.4085, 0.1948, 0.8399], ["O", 0.4253, 0.822, 0.8657], ["O", 0.4992, 0.4966, 0.7633], ["O", 0.7282, 0.7021, 0.8022], ["B", 0.2899, 0.5822, 0.7071], ["O", 0.2135, 0.8581, 0.7273], ["O", 0.5989, 0.4236, 0.9095], ["O", 0.8351, 0.6405, 0.957], ["La", 0.4678, 0.4368, 0.8681], ["B", 0.7001, 0.1367, 0.907], ["O", 0.8264, 0.8141, 0.8999], ["B", 0.4838, 0.0378, 0.7846], ["O", 0.6031, 0.1618, 0.8513], ["O", 0.5176, 0.6953, 0.7886], ["O", 0.7925, 0.6691, 0.6515], ["O", 0.6585, 0.3008, 0.6512], ["B", 0.9329, 0.9169, 0.8833], ["O", 0.3938, 0.7119, 0.7156], ["La", 0.0257, 0.0005, 0.7161], ["O", 0.3735, 0.939, 0.8005], ["B", 0.0871, 0.0267, 0.7772], ["O", 0.4495, 0.4403, 0.9605], ["O", 0.3613, 0.6635, 0.9586], ["O", 0.2121, 0.8456, 0.9611], ["O", 0.3107, 0.1697, 0.6492], ["La", 0.063, 0.8205, 0.9262], ["B", 0.6295, 0.1568, 0.9557], ["La", 0.3028, 0.749, 0.7654], ["O", 0.6313, 0.9753, 0.7028], ["O", 0.6644, 0.5322, 0.7066], ["B", 0.5511, 0.246, 0.8435], ["O", 0.7721, 0.18, 0.9617], ["B", 0.3395, 0.5051, 0.6595], ["O", 0.7601, 0.4133, 0.7622], ["La", 0.6003, 0.6967, 0.6907], ["O", 0.5417, 0.6439, 0.8372], ["O", 0.8042, 0.9112, 0.6922], ["La", 0.3307, 0.9535, 0.8549], ["La", 0.3795, 0.9074, 0.6884], ["O", 0.6131, 0.1703, 0.9232], ["O", 0.1236, 0.0268, 0.806], ["O", 0.0209, 0.9754, 0.9583], ["La", 0.6804, 0.1956, 0.736], ["O", 0.6348, 0.7293, 0.7439], ["O", 0.8242, 0.2436, 0.898], ["La", 0.992, 0.7595, 0.8187], ["O", 0.28, 0.3537, 0.8306], ["O", 0.8684, 0.1114, 0.7206], ["B", 0.5405, 0.6338, 0.7633], ["O", 0.6158, 0.2768, 0.9661], ["La", 0.4041, 0.8546, 0.927], ["B", 0.0777, 0.5822, 0.8927], ["O", 0.9606, 0.0523, 0.8882], ["O", 0.2042, 0.1886, 0.6912], ["O", 0.1542, 0.5334, 0.7119], ["O", 0.9985, 0.3323, 0.828], ["O", 0.6967, 0.8574, 0.9587], ["O", 0.9983, 0.4908, 0.6519], ["La", 0.8925, 0.0644, 0.9369], ["O", 0.8574, 0.2972, 0.7852], ["O", 0.2069, 0.3908, 0.649], ["O", 0.9564, 0.9233, 0.7668]]}, "definitions": "The barrier for holes is the channel's valence edge less the insulator's, and that for electrons is the insulator's conduction edge less the channel's. By our own rule, the glass's valence edge passes over one filled level for every 20 anions, which in oxides usually puts it 0.2 to 0.7 eV under the highest, and with nitrogen can put it further. Its conduction edge passes over up to as many empty levels that are spread over fewer than ten atoms.", "run_times": ["r²SCAN and HSE06 on the channel's crystal (4 atoms): 11 s on 16 vCPUs (Intel Xeon).", "melt, quench and vibrations of the glass with PET-MAD, 6 runs (100 atoms): 2,052 to 2,520 s each on 4 vCPUs (AMD EPYC).", "r²SCAN relaxation of the glass in the DFT code, 6 runs (100 atoms): 241 to 827 s each on 16 vCPUs (AMD EPYC).", "levels of the glass in the DFT code, once with HSE06 and twice with dielectric-dependent PBE0, 6 runs (100 atoms): 228 to 467 s each on 16 vCPUs (AMD EPYC).", "melt and quench of the insulator on the channel with PET-MAD, 10 runs (282 atoms): 700 to 1,609 s each on 16 vCPUs (AMD EPYC, Intel Xeon).", "r²SCAN relaxation of the stack in the DFT code, 10 runs (372 atoms): 352 to 2,096 s each on 16 vCPUs (AMD EPYC, Intel Xeon)."]}